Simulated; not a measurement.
{"formula": "SrMg4Ga2", "space_group": "Cmmm", "property": "Bader charges", "method": {"name": "r²SCAN, with Bader's analysis of the density", "program": "our DFT code", "known_error": "In our tests on over 100 crystals, our DFT code's and VASP's mean charges of an element differed by 0.01 e in the median, and by about 0.3 e at most, in perchlorates, where our DFT code's match a calculation with all the electrons."}, "notes": ["Sites are numbered by element in the order of the structure's list, and are given only where an element's atoms differ by 0.05 e or more.", "A Bader charge is not an oxidation state: in a salt it's usually smaller, and in an alloy it also counts how the atoms share the space.", "Our own script averages the atoms' charges, and gives any maximum of the density on a bond between two like atoms of a non-metal or metalloid to those atoms.", "Electrons between the atoms, as in an electride, count as an atom's unless the density has a maximum there."], "values": {"mean_charges_e": {"Sr": 1.35, "Mg": 0.81, "Ga": -2.29}, "charges_of_unlike_sites_e": {"Mg1": 0.63, "Mg2": 0.98}, "mean_basin_volumes_Å3": {"Sr": 21.0, "Mg": 15.0, "Ga": 42.6}}, "structure": {"cell": {"a": 4.556, "b": 16.008, "c": 4.556}, "sites": [["Sr", "2a", 0, 0, 0], ["Mg", "4i", 0, 0.3202, 0], ["Mg", "4j", 0, 0.1794, 0.5], ["Ga", "4j", 0, 0.4214, 0.5]], "relaxed_in": "r²SCAN", "starting_structure": "a calculated one from the Alexandria database"}, "ground_state": {"method": "r²SCAN", "program": "our DFT code", "energy_above_hull_meV_per_atom": 7, "magnetic_order": "none"}, "run_times": {"this_property": ["Our DFT code, r²SCAN single point with Bader charges (7 atoms, 540 k-points): 28 s on 4 vCPUs (AMD EPYC)."]}}